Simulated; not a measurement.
{"formula": "Pb2HgCrO6", "space_group": "P-1", "property": "band gap", "method": {"name": "HSE06, without phonons or spin–orbit coupling, but for the values that name the coupling", "program": "dft", "known_error": "We have no test on chromates, and in our tests on 35 oxides of other early transition metals with wide gaps, HSE06 lay 1.0 eV above the measured edge of absorption on average."}, "notes": ["The chromate ion also absorbs light below this gap, by an excitation within the ion, so the gap is no edge of absorption.", "HSE06's band edges were sought on its k-mesh, at points where the ground state's bands lie at or near their edges, and where its own levels pointed to a narrower gap. So a place that symmetry doesn't fix is usually taken from those bands, and is only rough.", "The change that spin–orbit coupling makes to the gap is from HSE06 made self-consistent with it.", "Coordinates of k are in the reciprocal axes of the conventional cell."], "structure": {"cell": {"a": 6.474, "b": 7.152, "c": 7.609, "alpha": 91.83, "beta": 92.36, "gamma": 111.58}, "sites": [["Pb", "2i", 0.1787, 0.2487, 0.3932], ["Pb", "2i", 0.221, 0.2453, 0.8657], ["Hg", "2i", 0.3134, 0.7999, 0.3669], ["Cr", "2i", 0.2995, 0.7351, 0.8519], ["O", "2i", 0.0537, 0.8906, 0.3678], ["O", "2i", 0.1622, 0.8898, 0.8701], ["O", "2i", 0.1584, 0.5501, 0.7097], ["O", "2i", 0.326, 0.6379, 0.0395], ["O", "2i", 0.4181, 0.2735, 0.625], ["O", "2i", 0.45, 0.1482, 0.2163]], "relaxed_in": "r²SCAN+rVV10", "starting_structure": "a measured one from the Crystallography Open Database"}, "values": {"band_gap_eV": 2.76, "gap_type": "indirect, but nearly direct", "valence_top_at": "zone-boundary point k = (0.5, −0.5, 0)", "conduction_bottom_at": "near k = (0.38, −0.51, 0.29)", "least_direct_gap_eV": 2.78, "least_direct_gap_at": "zone-boundary point k = (0.5, −0.5, 0)", "band_gap_with_spin_orbit_eV": 2.77, "least_direct_gap_with_spin_orbit_eV": 2.78}, "ground_state": {"method": "r²SCAN+rVV10", "program": "dft", "energy_above_hull_meV_per_atom": 0, "band_gap_eV": 1.98, "band_gap_with_spin_orbit_eV": 2.0, "magnetic_order": "none"}, "notes_on_the_results": {"notes": ["At their nearest, the two edges' k-points lie 0.26 Å⁻¹ apart."]}, "run_times": {"this_property": ["HSE06 single point with band energies, 2 runs (20 atoms): 23 s (18 k-points, bands at 2 k-points) and 50 s (36 k-points, bands at 8 k-points) on 16 vCPUs (AMD EPYC).", "HSE06+SOC single point with band energies (20 atoms, 18 k-points, bands at 2 k-points): 2.0 min on 32 vCPUs (AMD EPYC).", "Together these used 84 vCPU-minutes."]}}